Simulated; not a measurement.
{"formula": "SrCuSi", "space_group": "P-6m2", "property": "orbital make-up of the electronic states", "method": {"name": "r²SCAN, with Löwdin's projections of the states", "program": "our DFT code", "known_error": "In our tests on 61 crystals, our DFT code and VASP agreed within 0.05 eV on a centre and 1 point on a share nine times in ten, but another choice of orbitals often changes a share by 10 to 60% of itself, and typically moves a centre by 0.1 eV, or by 0.3 for an early metal's d and 0.7 for a metal's p."}, "notes": ["Our DFT code projects the states on free atoms' orbitals, made orthogonal by Löwdin's method, and our own script averages over energy, so counts and shares are approximate.", "A shell's centre is the mean energy of the middle 80% of its filled states, over all its element's atoms, and its marks are the means around their 10% and 90% points. Its count includes its share of the bonds, so a formally empty shell has one too.", "Energies are from the Fermi level, and states are counted down to −12 eV, or −17 for Si 3p. A shell may have gaps between its marks, so its centre is a mean and needn't be a level. Weight in a distant band can pull a mark far out, and the centre too.", "Densities of states are of both spins, and are converged to about 5%, except beside narrow peaks and in dips. Those at the Fermi level are averaged over about 0.1 eV, so beside a steep edge they take in its tail.", "The rest of the states lies in shells that aren't named, such as most elements' outer s, or in no orbital, as between the atoms. Most metals' empty p shells aren't projected on, so their neighbours' counts and shares take in part of that weight.", "The empty d shell of Sr is projected on for the shares, and not for the counts.", "The d shell of Sr is wide enough to take in part of the neighbours' states, so its weight at the Fermi level can be too high."], "structure": {"cell": {"a": 4.082, "c": 4.694}, "sites": [["Sr", "1a", 0, 0, 0], ["Cu", "1d", "1/3", "2/3", 0.5], ["Si", "1f", "2/3", "1/3", 0.5]], "relaxed_in": "r²SCAN", "starting_structure": "a calculated one from the Alexandria database"}, "values": {"filled_shells": {"Cu 3d": {"electrons_per_atom": 9.7, "centre_eV": -3.11, "lower_mark_eV": -3.8, "upper_mark_eV": -2.4}, "Si 3p": {"electrons_per_atom": 3.8, "centre_eV": -1.82, "lower_mark_eV": -4.1, "upper_mark_eV": -0.2}}, "states_at_the_fermi_level_per_eV_per_atom": 0.5, "mean_states_per_eV_per_atom_in_ranges_from_the_fermi_level": {"−1.5 to 0 eV": 0.66, "−0.3 to 0 eV": 0.75, "0 to 0.3 eV": 0.37, "0 to 1.5 eV": 0.37}, "shares_at_the_fermi_level_percent": {"Si 3p": 57, "Sr 4d": 23, "Cu 3d": 12, "the rest": 8}, "states_at_the_fermi_level_per_eV_per_atom_of_its_element": {"Sr 4d": 0.35, "Cu 3d": 0.18, "Si 3p": 0.86}}, "ground_state": {"method": "r²SCAN", "program": "our DFT code", "energy_above_hull_meV_per_atom": 36, "magnetic_order": "none"}, "notes_on_the_results": {"notes": ["Within 1.5 eV of the Fermi level the density of states, per eV and atom and averaged over about 0.1 eV, is highest (0.93) at −0.45 eV. It stays above half of that from −1.38 to +0.03 eV. Within 1.5 eV of the Fermi level it is lowest (0.24) at +0.45 eV."]}, "run_times": {"this_property": ["Our DFT code, r²SCAN single point with density of states, 2 runs (3 atoms, 800 k-points, 5,054-point k-mesh for the density of states): 28 to 29 s each on 4 vCPUs (AMD EPYC).", "Of these, the runs added for the analysis of the shells (methods run: r²SCAN) used 1.9 vCPU-minutes.", "Of these, the runs added for the analysis of the Fermi level (methods run: r²SCAN) used 1.9 vCPU-minutes.", "A calculation may also rest on runs that weren't added for it."]}}